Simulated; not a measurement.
{"formula": "LaAg2InF8", "space_group": "P2/m", "property": "surface energy and band edges", "of": {"face": "(1 0 -1)", "termination": "2 F, with 2 F at 0.09 Å and LaAg2In at 0.89 Å beneath it as cut"}, "method": {"name": "r²SCAN on a slab, with HSE06 for the band edges that are marked so", "program": "dft", "known_error": "In our tests on ten faces, ionisation energies were on average 0.4 eV off in HSE06 and 0.8 in r²SCAN, and up to 1.1 and 1.7 too low (MgO), and seven faces' affinities 0.3 and 0.4 eV off on average, and up to 0.9 and 1.2; the surface energy is untested."}, "notes": ["The band edges are the crystal's own, and leave out the face's states in the gap.", "The cut breaks 7.5 Ag–F (2.53 Å), 3.8 In–F (2.42 Å) and 3.8 La–F (2.42 Å) bonds per nm², for the two new faces together.", "The slab is bare and stoichiometric. A learned potential (PET-OMat) chose its cut and starting positions, from which r²SCAN relaxed it, with its middle held. A reconstruction may have been missed.", "The remaining notes are on the crystal's structure and ground state.", "r²SCAN puts Cu's and Ag's filled d levels too high, so such a compound's gap is typically 1 to 2 eV too narrow, and can close."], "caution": "Some of these results are doubtful; see the notes after them.", "values": {"surface_energy_J_per_m2": null, "ionisation_energy_eV": 7.12, "electron_affinity_eV": 4.93, "ionisation_energy_hse06_eV": 8.2, "electron_affinity_hse06_eV": 4.51, "gap_at_face_eV": 1.63, "filled_surface_states_above_valence_top_eV": 0.57, "tensile_surface_stress_averaged_over_directions_N_per_m": 1.0, "outer_atoms_move_out_from_slab_middle_A": {"F": {"least": -0.23, "greatest": 0.08}}}, "structure": {"cell": {"a": 3.922, "b": 7.697, "c": 5.825, "beta": 91.8}, "sites": [["Ag", "2i", 0, 0.2724, 0], ["La", "1g", 0.5, 0, 0.5], ["In", "1h", 0.5, 0.5, 0.5], ["F", "2m", 0.0046, 0, 0.7367], ["F", "2n", 0.0265, 0.5, 0.2951], ["F", "4o", 0.4772, 0.2721, 0.7172]], "relaxed_in": "r²SCAN", "starting_structure": "a calculated one from the Alexandria database", "slab": {"atoms": 72, "thickness_A": 19.8, "surface_cell": {"a": 6.92, "b": 7.7, "gamma": 90.0}}}, "ground_state": {"method": "r²SCAN", "program": "dft", "energy_above_hull_meV_per_atom": 71, "magnetic_order": "none"}, "notes_on_the_results": {"notes": ["Relaxed in a learned potential, the crystal would itself distort in this face's cell. That may have lowered the surface energy by up to 0.04 J/m², so it isn't given as a value. The slab's free planes may have distorted too, so its other values are less sure.", "The surface energy isn't converged with thickness: a thinner slab gives 0.3 J/m²."]}, "run_times": {"this_property": ["The learned potential PET-OMat, first guess at the structure, which DFT may not use (12 atoms): 6 s on 4 vCPUs (AMD EPYC).", "The learned potential PET-OMat, screening and relaxations of candidate slabs, 3 runs (at most 128 atoms): from 62 s (1 face) to 8.7 min (14 faces) on 16 vCPUs, summing to 12 min.", "r²SCAN relaxation in a fixed cell, 7 runs (cell with vacuum): from 32 s (48 atoms, 9 k-points, 10 steps) to 81 s (72 atoms, 9 k-points, 10 steps) on 16 vCPUs, summing to 5.6 min.", "r²SCAN single point, 8 runs (cell with vacuum): from 16 s (48 atoms, 9 k-points) to 41 s (72 atoms, 9 k-points) on 16 vCPUs (Intel Xeon), summing to 4.1 min.", "r²SCAN single point, 5 runs: from 12 s (12 atoms, 72 k-points) to 44 s (48 atoms, 4 k-points, cell with vacuum) on 4 vCPUs (Intel Xeon), summing to 2.3 min.", "r²SCAN single point with band energies, 3 runs (72 atoms, 9 k-points, bands at 16 k-points, cell with vacuum): 58 to 92 s each on 16 vCPUs (Intel Xeon), summing to 3.7 min.", "r²SCAN single point with band energies, 2 runs (12 atoms, bands at 1 k-point): 17 s (54 k-points) and 20 s (72 k-points) on 4 vCPUs (Intel Xeon).", "HSE06 single point with band energies (12 atoms, 72 k-points, bands at 2 k-points): 20 s on 16 vCPUs (Intel Xeon).", "HSE06 single point, 2 runs (48 atoms, 4 k-points, cell with vacuum): 91 s to 2.1 min each on 16 vCPUs (Intel Xeon).", "Together these used 8.1 vCPU-hours.", "These runs were for 4 cuts of its faces together."]}}